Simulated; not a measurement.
{"formula": "InGaAs2", "space_group": "I-42d", "property": "infrared spectrum", "method": {"name": "r²SCAN+rVV10, from the harmonic vibrations at Γ and the Born charges, with the response to a field in r²SCAN", "program": "dft", "known_error": "In our tests of r²SCAN on 200 measured infrared and Raman lines of 41 crystals, half of the frequencies were within 1.6% and nine in ten within 7%, soft ones worst, but no intensity was compared with a measurement."}, "notes": ["By symmetry, the optical modes are A1 + 3B1, seen in Raman spectra alone; 3B2 + 6E, seen in both Raman and infrared spectra; and 2A2, seen in neither.", "The lines are at their harmonic, transverse frequencies. Stability away from Γ wasn't calculated. Only some are described one by one, mostly the strongest. Intensities are areas, averaged over directions and for a mole of the formula as it's written. A relative one has the largest as 100. Brackets give the direction of the field that is absorbed. Only the main shares of the kinetic energy are given. A line with no motion named may still stretch bonds."], "caution": "The crystal's structure or ground state is in some doubt; see the notes after the results.", "values": {"infrared_active_lines": 9, "strongest_line_cm-1": 251, "its_intensity_km_per_mol": 298, "total_intensity_km_per_mol": 819, "highest_polar_longitudinal_frequency_cm-1": 275, "lines": [{"frequency_cm-1": 61, "symmetry": "E (⊥ c)", "relative_intensity": 0, "raman_active": true, "kinetic_energy": "In 53%, As 34%"}, {"frequency_cm-1": 175, "symmetry": "E (⊥ c)", "relative_intensity": 6, "raman_active": true, "kinetic_energy": "In 50%, Ga 42%"}, {"frequency_cm-1": 219, "symmetry": "E (⊥ c)", "relative_intensity": 24, "raman_active": true, "kinetic_energy": "As 67%, In 33%"}, {"frequency_cm-1": 223, "symmetry": "B2 (∥ c)", "relative_intensity": 47, "raman_active": true, "kinetic_energy": "As 69%, In 29%"}, {"frequency_cm-1": 239, "symmetry": "E (⊥ c)", "relative_intensity": 52, "raman_active": true, "kinetic_energy": "As 56%, Ga 36%", "motion": "stretches Ga–As"}, {"frequency_cm-1": 251, "symmetry": "E (⊥ c)", "relative_intensity": 100, "raman_active": true, "kinetic_energy": "As 53%, Ga 46%", "motion": "stretches Ga–As"}, {"frequency_cm-1": 262, "symmetry": "B2 (∥ c)", "relative_intensity": 44, "raman_active": true, "kinetic_energy": "As 57%, Ga 43%", "motion": "stretches Ga–As"}], "all_absorbing_lines_cm-1": [61, 80, 97, 175, 219, 223, 239, 251, 262], "their_relative_intensities": [0, 1, 1, 6, 24, 47, 52, 100, 44]}, "measured": ["Measured on Ga0.5In0.5As (alloy, F-43m): zone-centre LO phonon 33.8 meV (film, 300 K, GaAs-like mode, infrared reflection)."], "structure": {"cell": {"a": 5.875, "c": 11.656}, "sites": [["In", "4a", 0, 0, 0], ["Ga", "4b", 0, 0, 0.5], ["As", "8d", 0.2757, 0.25, 0.125]], "relaxed_in": "r²SCAN+rVV10", "starting_structure": "a calculated one from the Alexandria database"}, "ground_state": {"method": "r²SCAN+rVV10", "program": "dft", "energy_above_hull_meV_per_atom": 8, "magnetic_order": "none"}, "notes_on_the_results": {"notes": ["The Born charges, as means over directions and each element's atoms, are 2.50 for In, 2.27 for Ga and −2.38 for As.", "The remaining notes are on the crystal's structure and ground state.", "Only estimates put some other structures of this formula higher, so one may still be lower. They rest partly on a stored DFT result in the DFT code's r²SCAN, shifted by a fit to the scale of the DFT code's r²SCAN+rVV10, and partly on a structure that a learned potential relaxed, and DFT didn't.", "At its size, the gap in r²SCAN+rVV10 is typically 20 to 40% too narrow, by our tests, and can be under half the real one."]}, "run_times": {"this_property": ["r²SCAN+rVV10 finite-difference Γ-point phonons with their ground state (8 atoms, 200 k-points): 3.7 min on 16 vCPUs (Intel Xeon).", "r²SCAN DFPT permittivity and Born charges with their ground state, 2 runs (8 atoms): 42 min (200 k-points, 6,240-point k-mesh for the field's response in a reduced basis) and 1.7 h (800 k-points, 10,800-point k-mesh for the field's response in a reduced basis) on 32 vCPUs.", "Together these used 79 vCPU-hours."]}}